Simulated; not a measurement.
{"formula": "CeFe4P12", "space_group": "Im-3", "property": "relaxed structure and ground state", "method": {"name": "r²SCAN+D4", "program": "dft", "in_general": "The crystal is relaxed with density functional theory in a plane-wave PAW code, using r²SCAN+D4, with spin. That is r²SCAN, a meta-GGA functional, with the D4 correction for dispersion forces. DFT starts from a learned potential's guess (PET-MAD or PET-OMat) where that lies near the starting structure, and from the starting structure too where the guess goes far. A few collinear magnetic orders are tried wherever a moment survives, and the relaxation keeps the starting symmetry unless such an order lowers it. All this is at 0 K, for perfectly ordered crystals, without zero-point energy, spin–orbit coupling or a Hubbard U. D4 adds an attraction between pairs of atoms, whose strength goes by their elements, their numbers of neighbours and their estimated charges, and a term for triples. For many elements the pairs' strength can change abruptly with the number of neighbours, which put steps of up to 40 meV per atom in the energies of their measured crystals as we scaled the cells. Such steps turned up with Be, Na, Mg, K, Ca, Cr, Mn, Fe, Co, Ni, Rb, Sr, Tc, Ru, Pd, In, Sn, Cs, Ba, Eu, Re, Os, Tl and Pb, though seldom with some of them. Smaller ones, of up to about 7 meV per atom, also turned up with some of the other elements, most often Mo and W.", "caveats": ["r²SCAN puts the magnetic metals Cr, Fe and Co too low in energy beside many of their compounds, so one that has been made can seem unstable, most of all where that element is among its competing phases. In our tests, the formation energies of CoSb, Co₂P, Zr₂Co, HfCo₂, FeGe, FeSi and Cr₃Si lay about 0.1 to 0.2 eV per atom above measured ones, but those of Pt's alloys with Cr or Fe (CrPt₃, FePt, FePt₃ and Fe₃Pt) lay about as far below."]}, "notes": ["r²SCAN leaves the 4f electron of trivalent Ce at the Fermi level, which can make an insulator a metal. A partly filled 4f shell has several states in r²SCAN, and a calculation can end in one that is up to 0.1 eV per atom above the lowest. r²SCAN puts the magnetic metals Cr, Fe and Co too low in energy beside many of their compounds, so one that has been made can seem unstable, most of all where that element is among its competing phases. In our tests, the formation energies of CoSb, Co₂P, Zr₂Co, HfCo₂, FeGe, FeSi and Cr₃Si lay about 0.1 to 0.2 eV per atom above measured ones, but those of Pt's alloys with Cr or Fe (CrPt₃, FePt, FePt₃ and Fe₃Pt) lay about as far below.", "The dispersion term of r²SCAN+D4 can change abruptly with an atom's number of neighbours. As we scaled measured crystals' cells, this put steps of up to 39 meV per atom in the energies of some with Fe. We didn't check this crystal or its elements' references for such a step. One could make its cell and energy wrong."], "values": {"volume_Å3_per_atom": 13.61, "density_g_per_cm3": 5.28, "formation_energy_eV_per_atom": -0.637, "band_gap_eV": 0.57, "least_direct_gap_eV": 0.62, "magnetic_order": "none"}, "structure": {"cell": {"a": 7.735}, "sites": [["Ce", "2a", 0, 0, 0], ["Fe", "8c", 0.25, 0.25, 0.25], ["P", "24g", 0, 0.1511, 0.3514]], "relaxed_in": "r²SCAN+D4", "starting_structure": "a calculated one from the Materials Project", "before_relaxation": {"space_group": "Im-3", "cell": {"a": 7.751}, "sites": [["Ce", "2a", 0, 0, 0], ["Fe", "8c", 0.25, 0.25, 0.25], ["P", "24g", 0, 0.1509, 0.3515]]}}, "notes_on_the_results": {"notes": ["Relaxed CeFe₄P₁₂: space group Im-3, 17 atoms in the primitive cell, 13.61 Å³ per atom, 5.28 g/cm³", "Neighbours: Ce has 12 P at 2.96 Å and 8 Fe at 3.35 Å [distorted CeP₁₂ icosahedron]. Fe has 6 P at 2.22 Å and 2 Ce at 3.35 Å [FeP₆ octahedron, angles 83 to 97°]. P has 2 Fe at 2.22 Å, 2 P at 2.30 and 2.34 Å and 1 Ce at 2.96 Å. The shortest Fe–Fe distance is 3.87 Å.", "Formation energy: −0.637 eV per atom, from fcc Ce (space group Fm-3m), ferromagnetic bcc Fe (space group Im-3m) and black P (space group Cmce; measured enthalpies usually start from red P or else from white P, which lies higher).", "Magnetism: no moments survive from a start with parallel spins.", "Band gap (r²SCAN+D4): 0.57 eV, indirect, from Γ to a point near k = (0.46, 0, 0.32). The least direct gap is 0.62 eV, at Γ. Here k is in the reciprocal axes of the conventional cell."]}, "run_times": {"this_calculation": ["r²SCAN+D4 single point, 2 runs (17 atoms): 28 s (6×6×6 k-mesh) and 4.1 min (4×4×4 k-mesh, spin-polarised) on 4 vCPUs (Intel Xeon).", "r²SCAN+D4 relaxation (17 atoms, 5×5×5 k-mesh, 5 steps): 10 s on 16 vCPUs (AMD EPYC).", "r²SCAN+D4 single point with band energies, 3 runs (17 atoms, 5×5×5 k-mesh): from 14 s (bands at 16 k-points) to 23 s (bands at 35 k-points) on 4 vCPUs (Intel Xeon), summing to 58 s.", "Together these used 25 vCPU-minutes."]}}